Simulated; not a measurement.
{"material": "amorphous SiO₂/largely crystalline HfO₂ with an oxide layer of 75% V and 25% Sc", "family": "dipole layers between amorphous silica and largely crystalline hafnia", "design": {"dopant": "V", "codopant": "Sc", "share": 25}, "added_cations_1e14_per_cm2": {"Sc": 1.81, "V": 5.44}, "method": "Learned potentials made this structure. NEP89 quenched the two films, and PET-MAD relaxed them, and then, with every mass set to 25 u, melted the middle of the stack at 5000 K, held it at 3200 K for 4.5 ps, cooled it to 1400 K in 9 ps and then to 100 K, and relaxed it. r²SCAN at 500 eV (PAW, Γ point, dipole correction) then relaxed it for up to 12 steps, towards 0.12 eV/Å. Atoms tagged 0 stayed where the potentials put them, and those tagged 2 moved as one body. The undoped stacks' and crystalline oxides' values were calculated beforehand in the DFT code, with the same PAW files. A threshold shift is the vacuum step of a blank, which is the same stack with a layer of HfO₂, less this stack's.", "check_against_measurements": "This method missed its check: for six elements, differences between mean shifts were 0.32 V off, where 0.25 was allowed and predicting no change gives 0.44. That supports a large change's direction, and not its size. The other quantities are unchecked. Measured with Sc alone, in other stacks: −0.05 V for a whole film of its oxide, with fixed charge taken out (Adachi et al., ECS Transactions 11(4), 157, 2007). No measured shift was compared for V.", "limits": "There is no silicon channel, gate metal or fixed charge, and the layer was put at the interface by hand. The potentials have no explicit long-range electrostatics. PET-MAD's energies favour large dipoles more than r²SCAN's do, so it probably exaggerates differences between layers. The slab's free faces can set its gap. The melt's height is fixed by an assumed volume for each oxide, which the added thickness mostly repeats.", "note": "This is one small glass. Its step scatters from glass to glass by 0.6 to 1.2 V, depending on the layer, so only the mean of many is a prediction. A state's shares are as the DFT code divides it among the atoms, and another division would give other shares.", "zero_of_the_shifts": "The blank only adds HfO₂ to HfO₂, which should shift nothing, yet its vacuum step lies 0.26 ± 0.05 V from that of the stack with no layer, for an unknown cause. So the zero of these shifts is unsure by about that much, and those from the blank were mostly more negative than the measured ones. This layer's mean shift is negative from the blank and positive from the stack with no layer, so the calculation doesn't show which way it moves a threshold.", "threshold_shift_of_all_cells_V": {"mean": -0.127, "standard_error": 0.072, "cells": 121, "mean_from_the_stack_with_no_layer": 0.141}, "r2SCAN": {"vacuum_step_hafnia_less_silica_eV": -1.642, "slab_gap_eV": 2.346, "highest_filled_state_shares": {"Si": 0.0, "O": 0.95, "Hf": 0.05, "V": 0.0, "Sc": 0.0}, "lowest_empty_state_shares": {"Si": 0.0, "O": 0.26, "Hf": 0.01, "V": 0.73, "Sc": 0.0}, "threshold_shift_V": 0.237, "largest_force_left_eV_per_angstrom": 0.117, "dopants": {"Sc": {"effective_coordination_number": 5.16, "oxygen_bond_angstrom": 2.14, "share_of_its_oxygens_on_Si": 0.27, "share_of_its_oxygens_on_Hf": 0.36}, "V": {"effective_coordination_number": 3.66, "oxygen_bond_angstrom": 1.718, "share_of_its_oxygens_on_Si": 0.0, "share_of_its_oxygens_on_Hf": 0.39}}, "Si_O_Si_bridges": 47, "oxygens_on_one_Si": 2, "O_O_bonds": 0}, "structure_from_the_learned_potentials": {"cell_angstrom": [10.5, 10.5, 29.0], "elements": "Si O Si O O Si Si O Si O O O O Si O Si O O O O Si O Si O O Si Si Si O O O O Si O O Si O O O Si O O O Si O Si O O O O O O O Si Si O O O O O O O Si Si Si O Si O O Si O O O Hf O O O Hf Hf O Hf O O O O O O O O O O Hf O O O Hf O O O Hf O O O O O Hf O O O Hf O Hf O Hf Hf O Hf O O O O O Hf Hf O Hf Hf O O O Hf O Hf Hf O O Hf O O O Hf O Hf Hf O O V V O O O O O V O Sc V O V O O O O O V O O O O Sc", "tags": "00001100011011111111101000011110101011010100110101001100111000000000110012211121221212212221111111212211222122122122121112221111221221122122211111111111111111111111111111", "positions_angstrom": [[4.75, 7.036, 8.408], [2.42, 5.132, 5.662], [0.911, 1.338, 5.927], [9.968, 1.146, 5.158], [8.262, 0.468, 11.706], [7.266, 5.579, 9.125], [4.015, 5.354, 6.039], [6.361, 6.863, 8.618], [9.177, 10.267, 5.591], [10.266, 7.942, 9.67], [5.588, 0.638, 11.603], [8.077, 5.046, 7.76], [1.84, 3.646, 12.466], [4.197, 0.657, 10.767], [6.2, 4.721, 10.04], [0.277, 8.043, 11.24], [2.82, 4.289, 10.113], [10.142, 6.712, 11.906], [4.517, 0.846, 9.182], [2.108, 8.875, 9.061], [1.633, 4.764, 9.14], [4.184, 5.686, 7.648], [2.98, 8.436, 10.358], [8.884, 2.545, 7.872], [4.571, 6.675, 5.251], [6.017, 2.934, 6.014], [1.333, 4.062, 6.255], [6.995, 1.239, 11.094], [1.886, 7.778, 11.368], [7.022, 2.778, 11.486], [3.555, 9.73, 11.082], [9.097, 10.41, 7.231], [0.325, 3.138, 12.817], [2.568, 8.235, 5.27], [0.071, 1.691, 12.097], [8.727, 3.839, 6.899], [10.401, 9.537, 11.724], [7.075, 1.106, 9.469], [7.56, 3.459, 5.81], [9.729, 5.355, 11.084], [10.188, 4.301, 6.262], [3.188, 1.834, 11.2], [1.618, 2.688, 5.421], [0.97, 7.788, 8.623], [1.639, 6.317, 8.688], [9.826, 0.499, 11.281], [4.386, 8.223, 7.347], [0.049, 3.186, 14.398], [6.209, 0.022, 7.266], [9.903, 0.761, 9.677], [0.701, 8.116, 7.089], [10.209, 9.089, 5.07], [0.251, 4.655, 10.01], [3.114, 3.436, 11.458], [6.171, 10.5, 5.636], [0.667, 1.459, 7.526], [8.431, 5.792, 10.239], [4.576, 3.906, 11.972], [4.115, 7.389, 9.859], [5.818, 1.536, 5.175], [7.659, 10.104, 5.061], [1.819, 3.884, 7.777], [4.148, 8.184, 5.725], [5.887, 1.155, 8.376], [1.2, 8.951, 5.784], [4.926, 4.071, 5.622], [9.696, 1.158, 8.117], [5.078, 9.391, 5.135], [7.432, 0.729, 16.535], [6.155, 4.15, 11.596], [1.77, 10.483, 5.796], [5.759, 2.565, 7.585], [1.28, 9.544, 18.259], [4.271, 2.522, 23.515], [0.271, 9.525, 21.927], [6.664, 2.553, 18.329], [3.832, 2.485, 18.256], [5.2, 9.496, 19.806], [6.937, 7.772, 22.412], [1.263, 2.561, 18.228], [4.273, 6.02, 23.514], [3.128, 0.772, 23.937], [9.342, 0.83, 20.139], [5.57, 7.77, 23.885], [4.447, 5.482, 17.596], [0.273, 6.024, 21.926], [5.521, 9.524, 21.928], [9.644, 4.216, 12.284], [0.318, 4.272, 23.882], [8.047, 2.522, 22.123], [8.049, 6.022, 22.122], [2.659, 4.152, 18.563], [9.441, 4.424, 19.541], [9.408, 7.698, 20.011], [3.818, 9.595, 18.244], [5.496, 5.925, 19.763], [9.222, 2.327, 18.095], [1.397, 0.809, 20.2], [8.377, 4.272, 23.934], [0.173, 6.07, 19.813], [5.518, 2.523, 21.928], [3.129, 7.773, 23.936], [8.863, 4.215, 16.355], [1.421, 7.923, 20.271], [0.268, 2.521, 21.924], [9.522, 2.521, 23.511], [3.126, 4.272, 23.939], [1.844, 6.037, 18.711], [5.568, 4.271, 23.884], [9.525, 9.521, 23.515], [6.634, 0.792, 20.268], [9.522, 6.021, 23.512], [0.321, 0.773, 23.884], [7.942, 4.109, 18.18], [1.686, 4.272, 22.411], [2.799, 9.523, 22.124], [2.676, 0.786, 18.534], [5.521, 6.021, 21.927], [6.611, 9.494, 18.417], [7.908, 2.096, 14.326], [1.39, 4.152, 20.274], [8.379, 0.774, 23.939], [4.273, 9.522, 23.513], [6.936, 0.772, 22.413], [6.656, 7.735, 20.282], [10.483, 9.573, 19.832], [7.926, 7.907, 18.608], [6.244, 4.598, 15.618], [2.796, 2.523, 22.126], [2.8, 6.021, 22.125], [5.262, 2.534, 19.808], [5.569, 0.774, 23.886], [1.685, 0.771, 22.41], [2.587, 7.958, 18.515], [0.559, 6.21, 14.982], [8.048, 9.522, 22.131], [1.688, 7.772, 22.41], [4.137, 0.773, 20.058], [8.379, 7.769, 23.938], [0.32, 7.773, 23.883], [6.935, 4.272, 22.41], [6.688, 4.241, 20.265], [7.87, 0.742, 18.63], [10.475, 2.518, 19.805], [1.428, 9.955, 14.316], [8.071, 7.886, 16.523], [2.041, 5.888, 15.68], [5.056, 5.697, 15.957], [3.617, 5.503, 14.9], [4.152, 4.36, 19.961], [7.789, 9.575, 14.426], [6.883, 4.873, 12.832], [5.742, 7.244, 15.582], [8.239, 0.657, 15.119], [8.465, 6.553, 14.565], [10.491, 2.964, 16.381], [7.183, 7.84, 14.527], [9.1, 9.606, 18.346], [0.916, 10.201, 15.78], [7.048, 5.991, 18.348], [2.111, 0.703, 16.472], [6.526, 7.698, 13.11], [9.849, 6.551, 17.71], [10.492, 8.553, 16.0], [9.586, 7.147, 16.119], [2.435, 7.289, 16.545], [9.982, 0.847, 15.693], [1.713, 4.461, 16.618], [4.202, 7.579, 19.703], [8.067, 4.317, 14.291]]}, "structure_after_r2SCAN": {"cell_angstrom": [10.5, 10.5, 29.0], "elements": "Si O Si O O Si Si O Si O O O O Si O Si O O O O Si O Si O O Si Si Si O O O O Si O O Si O O O Si O O O Si O Si O O O O O O O Si Si O O O O O O O Si Si Si O Si O O Si O O O Hf O O O Hf Hf O Hf O O O O O O O O O O Hf O O O Hf O O O Hf O O O O O Hf O O O Hf O Hf O Hf Hf O Hf O O O O O Hf Hf O Hf Hf O O O Hf O Hf Hf O O Hf O O O Hf O Hf Hf O O V V O O O O O V O Sc V O V O O O O O V O O O O Sc", "tags": "00001100011011111111101000011110101011010100110101001100111000000000110012211121221212212221111111212211222122122122121112221111221221122122211111111111111111111111111111", "positions_angstrom": [[4.75, 7.036, 8.408], [2.42, 5.132, 5.662], [0.911, 1.338, 5.927], [9.968, 1.146, 5.158], [8.254, 0.517, 11.703], [7.252, 5.576, 9.094], [4.015, 5.354, 6.039], [6.361, 6.863, 8.618], [9.177, 10.267, 5.591], [10.258, 7.927, 9.655], [5.578, 0.677, 11.603], [8.077, 5.046, 7.76], [1.817, 3.669, 12.388], [4.192, 0.662, 10.76], [6.175, 4.698, 9.963], [0.257, 8.032, 11.225], [2.827, 4.306, 10.081], [10.145, 6.682, 11.864], [4.52, 0.835, 9.178], [2.092, 8.888, 9.074], [1.64, 4.781, 9.115], [4.184, 5.686, 7.648], [2.974, 8.444, 10.36], [8.884, 2.545, 7.872], [4.571, 6.675, 5.251], [6.017, 2.934, 6.014], [1.333, 4.062, 6.255], [6.982, 1.275, 11.084], [1.869, 7.796, 11.368], [7.01, 2.817, 11.458], [3.564, 9.73, 11.086], [9.097, 10.41, 7.231], [0.309, 3.142, 12.705], [2.568, 8.235, 5.27], [0.089, 1.676, 12.04], [8.727, 3.839, 6.899], [10.335, 9.512, 11.71], [7.072, 1.122, 9.466], [7.56, 3.459, 5.81], [9.71, 5.358, 11.011], [10.188, 4.301, 6.262], [3.175, 1.839, 11.171], [1.618, 2.688, 5.421], [0.97, 7.788, 8.623], [1.666, 6.334, 8.683], [9.81, 0.487, 11.258], [4.386, 8.223, 7.347], [0.027, 3.235, 14.27], [6.209, 0.022, 7.266], [9.897, 0.743, 9.664], [0.701, 8.116, 7.089], [10.209, 9.089, 5.07], [0.235, 4.667, 9.943], [3.109, 3.441, 11.413], [6.171, 10.5, 5.636], [0.667, 1.459, 7.526], [8.4, 5.811, 10.213], [4.563, 3.911, 11.933], [4.103, 7.392, 9.855], [5.818, 1.536, 5.175], [7.659, 10.104, 5.061], [1.819, 3.884, 7.777], [4.148, 8.184, 5.725], [5.887, 1.155, 8.376], [1.2, 8.951, 5.784], [4.926, 4.071, 5.622], [9.696, 1.158, 8.117], [5.078, 9.391, 5.135], [7.345, 0.814, 16.285], [6.126, 4.178, 11.525], [1.77, 10.483, 5.796], [5.759, 2.565, 7.585], [1.224, 9.616, 17.972], [4.2, 2.606, 23.227], [0.199, 9.61, 21.639], [6.592, 2.632, 18.059], [3.766, 2.566, 17.984], [5.142, 9.575, 19.515], [6.866, 7.856, 22.124], [1.201, 2.637, 17.962], [4.202, 6.105, 23.226], [3.056, 0.857, 23.649], [9.28, 0.908, 19.871], [5.498, 7.854, 23.597], [4.402, 5.583, 17.31], [0.202, 6.108, 21.638], [5.45, 9.608, 21.64], [9.603, 4.187, 12.17], [0.247, 4.356, 23.594], [7.976, 2.606, 21.835], [7.978, 6.106, 21.834], [2.605, 4.235, 18.294], [9.394, 4.516, 19.264], [9.345, 7.769, 19.714], [3.761, 9.677, 17.96], [5.442, 6.019, 19.471], [9.145, 2.412, 17.848], [1.334, 0.891, 19.916], [8.306, 4.356, 23.646], [0.121, 6.159, 19.529], [5.447, 2.607, 21.64], [3.058, 7.857, 23.648], [8.834, 4.331, 16.143], [1.361, 8.005, 19.982], [0.196, 2.605, 21.636], [9.451, 2.605, 23.223], [3.055, 4.357, 23.651], [1.8, 6.119, 18.444], [5.497, 4.355, 23.596], [9.454, 9.605, 23.227], [6.564, 0.868, 19.987], [9.451, 6.105, 23.224], [0.25, 0.857, 23.596], [7.865, 4.191, 17.943], [1.614, 4.356, 22.123], [2.728, 9.607, 21.836], [2.619, 0.863, 18.254], [5.45, 6.106, 21.639], [6.55, 9.574, 18.128], [7.869, 2.191, 14.112], [1.335, 4.228, 19.994], [8.308, 0.858, 23.651], [4.202, 9.606, 23.225], [6.864, 0.856, 22.125], [6.598, 7.823, 19.992], [10.425, 9.65, 19.545], [7.872, 7.999, 18.31], [6.189, 4.614, 15.398], [2.725, 2.607, 21.838], [2.729, 6.105, 21.837], [5.192, 2.614, 19.523], [5.498, 0.858, 23.598], [1.614, 0.856, 22.122], [2.533, 8.038, 18.222], [0.55, 6.269, 14.692], [7.976, 9.607, 21.843], [1.616, 7.856, 22.122], [4.072, 0.851, 19.773], [8.307, 7.853, 23.65], [0.249, 7.858, 23.595], [6.864, 4.356, 22.122], [6.64, 4.332, 19.966], [7.81, 0.823, 18.363], [10.414, 2.596, 19.54], [1.38, 10.171, 13.986], [8.067, 7.996, 16.238], [2.021, 5.954, 15.407], [5.02, 5.748, 15.671], [3.588, 5.557, 14.607], [4.105, 4.454, 19.674], [7.747, 9.648, 14.2], [6.848, 4.979, 12.705], [5.734, 7.283, 15.284], [8.174, 0.731, 14.885], [8.458, 6.626, 14.323], [10.444, 3.036, 16.209], [7.16, 7.9, 14.252], [9.045, 9.696, 18.069], [0.876, 10.307, 15.469], [7.004, 6.084, 18.056], [2.047, 0.81, 16.195], [6.553, 7.767, 12.814], [9.876, 6.666, 17.412], [10.5, 8.641, 15.649], [9.578, 7.244, 15.828], [2.41, 7.368, 16.262], [9.896, 0.902, 15.467], [1.675, 4.543, 16.363], [4.15, 7.656, 19.404], [8.062, 4.356, 14.107]]}, "run_times": ["melt and quench of 2 cells with the learned potential PET-MAD, 64 runs (170 atoms): 3,135 to 6,532 s each on 4 vCPUs (AMD EPYC).", "r²SCAN relaxation, 127 runs (170 atoms): 95 to 1,466 s each on 16 vCPUs (AMD EPYC, Intel Xeon).", "HSE06 single point, 4 runs (170 atoms): 606 to 835 s each on 16 vCPUs (AMD EPYC)."]}